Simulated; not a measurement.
{"step": "Cu(hfac)(cod)* → Cu(cyclo[CH2CH2CHCHCH2CHCHCH])(hfac)* + H*", "covered_by": "CH3CH(CH2)CH3*, 3 in the cell, or 1.6 a nm²", "abbreviations": {"CH3CH(CH2)CH3": "isobutyl, C4H9", "cod": "1,5-cyclooctadiene, C8H12", "hfac": "hexafluoroacetylacetonate, C5HO2F6"}, "face": "θ-CuAl₂(001)", "about": "Part of a network of reactions for the thermal atomic layer deposition of CuAl2 on itself. The slab was cut from the crystal at rev-vdW-DF2's lattice (a = 6.044, c = 4.870 Å), and is 7.1 Å thick, with its lowest 55% of atoms held and Al outermost. In rev-vdW-DF2 it had the lowest surface energy of 29 endings of 9 low-index faces that aren't polar, each in its smallest cell, at chemical potentials midway between those of the film's equilibria with its two neighbouring solids. In rev-vdW-DF2's tests of this slab with Cl, CO and an adatom, a finer k-mesh than the energies' moved an energy of adsorption by up to 0.07 eV (5.8%), a wider cell (where the site was the same) by 0.02 eV (1.8%), and more held layers by 0.10 eV (8.0%), where the percentages are of those energies' mean size. The film is taken to be this form of the crystal, though it may grow in another, or be amorphous.", "method": "Plane-wave PAW DFT in our DFT code. rev-vdW-DF2 made the structures and vibrations, from starts that learned potentials proposed, and r²SCAN+rVV10, optB88-vdW and RPBE are single points on those structures. optB88-vdW is close kin to rev-vdW-DF2, so their agreement shows little. RPBE has no dispersion, so it binds large fragments too weakly, to the slab and to each other. A star marks what is adsorbed. Energies are electronic, with no zero-point energy unless they say so. PET-MAD ran with D3 dispersion. The slab is Al80Cu30, with its lowest 60 atoms held, in a cell of 1.83 nm² by 25 Å, with a dipole correction. Its k-mesh is 2×2 shifted for structures and 3×3 for energies, which are extrapolated from a Gaussian smearing of 0.2 eV. Each energy had a search for lower electronic states. rev-vdW-DF2's also tested for a magnet, and the other methods have spin only where it found one. In a bond or a structure the slab's atoms are marked (s) and the layer's (l), and z is from the slab's highest atom under the layer alone. Atoms count as bonded within 1.22 times the sum of their covalent radii plus 0.1 Å, and hollows of different stacking aren't told apart. Wavenumbers are with the slab held still, so by the reduced mass the stretch of a bond to one of its atoms is too low, by up to about half where that atom is much the lighter. The layer is held still too, so the stretch of a heavy atom's bond to one of its light atoms can be several times too low. The layer's copies are spectators, and whatever the equation names is added to them. Every structure has that same count, which stay whole on the slab but are arranged anew, and its energy is taken against the layer alone, as its own search arranged it, which needn't be the lowest way. What is added can squeeze the spectators into the rest of a small cell, which can cost more than on a wide face at this coverage. Only a metal atom that is added, bare or in a complex, may bond to spectators, and not if one of its ligands is their like. Any other bond to one counts as another species, and so as another step. Whether such a layer would form, or last at a process's temperature, isn't tested here. Each reactant and product is at its lowest found, in a cell of its own with the whole layer. But Cu(hfac)(cod)* was sought by landing the free molecule, so a lower form may lie behind a barrier. A path may pass through such a form, and the values still count from the given one.", "the_layer_alone_in_rev-vdW-DF2": {"copies_by_their_bonds": {"C to 1 Al": 3}}, "search": "The learned potential PET-MAD began 18 scans and 40 guesses with the bonds half made, tried tops in 80 further arrangements of the spectators, and refined the lowest. DFT tried 3 of its lowest paths, and a lower one may exist. Moves between sites, of the spectators too, are taken to be faster than the step.", "known_errors": ["Against 15 barriers of small molecules on Ru, Rh, Ir and NiAl, derived from measurements (three are those of functionals that match molecular beams, one of them RPBE), the mean absolute error was 0.41 eV (46% of the mean size) in rev-vdW-DF2, 0.50 (55%) in r²SCAN+rVV10, 0.35 (39%) in optB88-vdW and 0.16 (18%) in RPBE. On average rev-vdW-DF2 put the 7 from the gas 0.56 eV (77%) too low, the 5 splittings on the surface 0.29 eV (31%) too low and the 3 recombinations 0.28 eV (22%) too high. In rev-vdW-DF2, 29 differences between them of over 0.2 eV (0.87 on average) were 58% off, and 86% had the right sign. So rev-vdW-DF2 missed our pass mark (0.2 eV and 25%, with differences under 50% off and 85% right in sign). RPBE met it. Trends between faces are barely tested. No measured case had a halogen, a precursor or a large ligand, or was on Mo or a silicide.", "In all 26 whole reactions that were checked against tabulated enthalpies (of metal halides, carbonyls and RuO₄), all four methods put the way from the gaseous precursor to the film too far uphill, by a mean 1.6 to 1.9 eV a molecule (47% to 57% of the mean size). Their spread doesn't show this error, and how it's shared among the steps is unknown.", "That check is of clean faces. Among spectators only two values were checked, water's binding among O on Ru and CO's barrier to burning among O on Rh (with 0.44 of a layer, against the measured 0.5), and the mean absolute error was 0.18 eV (20% of the mean size) in rev-vdW-DF2, 0.33 (37%) in r²SCAN+rVV10, 0.18 (21%) in optB88-vdW and 0.27 (30%) in RPBE. These are too few for a pass.", "A lower arrangement may exist. A fragment that is no step's reactant has seldom had such a start.", "Of 161 random states and tops on covered faces, a search twice as long from another seed found one lower by over 0.1 eV for 29 (18%), by 1.12 eV at most, and only a higher one for 25. It found one for 1 of the 2 that had none.", "In 14 random cases with no spin in the narrower cells, VASP's r²SCAN+rVV10 gave the saddles' heights over their two ends within 0.008 eV of this program's on average (1.0% of their mean size), and 0.04 eV at worst."], "outcome": "The top is a saddle that was converged on DFT's forces, with a negative curvature along its mode. DFT relaxations from its two sides gave the structures before and after it. Those could stop at 0.05 eV/Å, so either may be a shelf and no true minimum.", "top_above_the_reactants_eV": {"covered": {"rev-vdW-DF2": 1.46, "r²SCAN+rVV10": 1.76, "optB88-vdW": 1.46, "RPBE": 1.3, "range": "0.46 eV, 31% of their mean size (0.30 eV without RPBE)"}}, "top_above_the_free_molecule_eV": {"covered": {"rev-vdW-DF2": -1.97, "r²SCAN+rVV10": -2.06, "optB88-vdW": -2.43, "RPBE": 1.01, "range": "3.44 eV, 184% of their mean size (0.46 eV without RPBE)", "signs": "differ, but only by RPBE's"}, "clean": {"r²SCAN+rVV10": -1.77, "optB88-vdW": -2.22, "RPBE": 0.27}}, "rise_of_the_top_from_the_clean_face_eV": {"r²SCAN+rVV10": -0.29, "optB88-vdW": -0.21, "RPBE": 0.73, "signs": "differ, but only by RPBE's"}, "entrance": "PET-MAD pressed the molecule through the layer onto the slab and lifted it off in several ways, and DFT relaxed only the highest point of the lowest one or two, with the height of its centre held and springs that keep its bonds from stretching far, which can raise it. A point whose layer then moved by over 0.8 Å is passed over, so the easiest way in may be lower. It lay 4.7 Å from the slab, and at -0.37 eV against the free molecule in rev-vdW-DF2. So no clear barrier over the gas was seen, but the potential may hide one further in. The layer moved by up to 0.7 Å in that relaxation, so a point further in may lie higher.", "rates": {"about": "By transition-state theory, at kT/h over the highest in free energy of the top and the two sides, with no tunnelling, diffusion or count of equivalent paths. Where two fragments meet, a constant is per site, and is to be multiplied by both coverages. The adsorbate's atoms vibrate harmonically on a rigid slab, with imaginary modes and those under 50 cm⁻¹ raised to that, which understates the entropy of what is loosely bound. They leave out the layer's own vibrations and the entropy of its arrangements. The products apart have no energy here, so no rise to them is counted.", "°C": [200, 300, 400], "forward": {"rev-vdW-DF2_zero_point_change_to_the_top_eV": -0.22, "rev-vdW-DF2_prefactor_over_the_top_at_300_°C_per_s": "8.7e+12", "log10_rate_constant_per_s": {"rev-vdW-DF2": [-0.4, 2.0, 3.7], "r²SCAN+rVV10": [-3.6, -0.6, 1.5], "optB88-vdW": [-0.4, 2.0, 3.7], "RPBE": [1.3, 3.4, 4.9], "range": [4.9, 4.0, 3.4], "range_without_RPBE": [3.2, 2.6, 2.2]}}, "from_the_gas": {"about": "Of an ideal gas that is trapped at every collision, and then either leaves or takes this step, on 15 sites a nm². It assumes a free way to where the path begins, which may be a ready hole in the layer, so the real chance may be orders of magnitude lower.", "collisions_per_site_and_s_at_10_Pa": [4100.0, 3800.0, 3500.0], "log10_chance_per_collision_if_the_way_in_is_free": {"rev-vdW-DF2": [0.0, 0.0, 0.0], "r²SCAN+rVV10": [0.0, 0.0, 0.0], "optB88-vdW": [0.0, 0.0, 0.0], "RPBE": [-15.3, -13.7, -12.5], "range": [15.3, 13.7, 12.5], "range_without_RPBE": [0.0, 0.0, 0.0]}}}, "in_rev-vdW-DF2": {"apart": {"Cu(hfac)(cod)*": "Cu to 2 Al; O to 1 Al (×2); C to 1 Al"}, "along_the_path": {"before": {"eV_against_the_top_on_the_structures_mesh": -1.31, "parting_C9–H11_Å": 1.11, "bonded": "Cu to 3 Al; O to 1 Al (×2); C to 1 Al"}, "top": {"eV_against_the_top_on_the_structures_mesh": 0.0, "parting_C9–H11_Å": 1.67, "bonded": "Cu to 3 Al; H to 2 Al; O to 1 Al (×2); C to 1 Al"}, "after": {"eV_against_the_top_on_the_structures_mesh": -0.35, "parting_C9–H11_Å": 2.58, "bonded": "Cu to 3 Al; H to 2 Al; O to 1 Al (×2); C to 1 Al"}}, "at_the_top": {"bonds_to_the_slab_Å": {"Cu1–Al(s)": [2.34, 2.65, 2.82], "H11–Al(s)": [1.86, 2.02], "O22–Al(s)": [1.82], "C23–Al(s)": [2.19], "O27–Al(s)": [1.82]}, "own_bonds_Å": {"C2–C4": 1.35, "C4–C6": 1.51, "C6–C9": 1.52, "C9–C12": 1.4, "Cu1–C14": 2.06, "C12–C14": 1.42, "C14–C16": 1.52, "C2–C19": 1.49, "C16–C19": 1.53, "Cu1–O22": 2.15, "O22–C23": 1.43, "C23–C24": 1.48, "C24–C26": 1.36, "C26–O27": 1.34, "C26–C28": 1.52, "C28–F29": 1.37, "C28–F30": 1.36, "C28–F31": 1.35, "C23–C32": 1.52, "C32–F33": 1.37, "C32–F34": 1.36, "C32–F35": 1.36}, "bader_charge_e": -3.4, "bader_charges_e": {"Cu1": -0.14, "C2": -0.06, "C4": -0.11, "C6": 0.05, "C9": -0.08, "C12": -0.04, "C14": -0.16, "C16": 0.06, "C19": 0.03, "O22": -1.29, "C23": 0.04, "C24": -0.06, "C26": 0.58, "O27": -1.34, "C28": 1.7, "F29": -0.65, "F30": -0.62, "F31": -0.64, "C32": 1.68, "F33": -0.62, "F34": -0.64, "F35": -0.66}, "work_function_eV": {"the_layer_alone": 4.07, "with_it": 4.29}, "wavenumbers_cm-1": "1034i 29 48 52 54 60 66 69 73 74 84 92 108 113 130 143 153 163 173 196 214 244 253 273 276 288 290 319 335 337 359 396 404 461 469 493 513 533 548 552 593 608 617 637 672 682 694 728 732 759 776 785 822 841 846 851 877 906 934 941 965 990 1000 1010 1017 1032 1041 1046 1058 1070 1095 1132 1140 1160 1169 1189 1207 1230 1237 1264 1307 1315 1343 1349 1363 1383 1390 1404 1420 1447 1503 1578 1627 2891 2905 2907 2920 2937 2978 2982 2987 2996 3006 3067 3085", "to_the_nearest_spectators_Å": ["H13–H(l) 2.12", "H3–H(l) 2.16", "H7–H(l) 2.33"], "structure_Å": "Cu1 0.00 0.00 1.47; C2 -1.02 3.76 2.52; H3 -1.90 4.21 2.05; C4 0.12 4.47 2.40; H5 0.02 5.44 1.90; C6 1.48 4.19 2.99; H7 2.10 5.08 2.82; H8 1.40 4.09 4.08; C9 2.24 3.00 2.42; H10 3.32 3.18 2.29; H11 1.92 3.28 0.81; C12 1.92 1.65 2.59; H13 2.69 0.97 2.22; C14 0.77 1.00 3.10; H15 1.02 -0.02 3.45; C16 -0.28 1.68 3.96; H17 -0.81 0.90 4.52; H18 0.21 2.32 4.72; C19 -1.36 2.49 3.24; H20 -1.89 1.83 2.53; H21 -2.14 2.76 3.98; O22 -2.13 -0.24 1.41; C23 -3.07 -1.28 1.73; C24 -2.49 -2.55 2.22; H25 -3.17 -3.18 2.78; C26 -1.20 -3.00 2.15; O27 -0.15 -2.42 1.55; C28 -0.79 -4.18 3.01; F29 0.17 -4.95 2.42; F30 -0.26 -3.76 4.19; F31 -1.82 -5.01 3.31; C32 -3.97 -0.73 2.83; F33 -3.31 -0.45 3.98; F34 -4.95 -1.63 3.15; F35 -4.59 0.43 2.47; Al(s) 0.06 -2.04 -0.23; Al(s) -2.16 0.29 -0.32; Al(s) 0.95 0.56 -0.59; Al(s) 0.47 3.90 -0.44; Al(s) 3.08 3.06 -0.63; Al(s) -4.22 -1.79 -0.06; H(l) 3.41 -0.27 3.78; H(l) -3.46 5.70 2.24; H(l) 3.84 6.42 2.04"}}, "notes": ["The two faces' tops are bound in unlike ways, so their difference includes a change of path."], "doubts": ["Some of these results are doubtful; see the notes after them."], "notes_on_the_results": {"doubts": ["Cu(hfac)(cod)*, with the layer, moves an atom of the slab by about 0.97 Å, so it doesn't simply lie on the face as that was cut.", "In rev-vdW-DF2 2 of 5 starts of Cu(hfac)(cod)* didn't stay as they were. The lowest of those became Cu(cod)* + hfac*, 0.11 eV below the given state, which may be short-lived.", "On PET-MAD 16 of 112 starts of Cu(hfac)(cod)* broke up, so it may split where it reaches the slab, as most of those starts put it in a ready hole in the layer. Its state is only the lowest that stayed whole."]}, "run_times": ["a search for a fragment's layers with the learned potential PET-MAD (266 atoms): 10,090 s on 16 vCPUs (AMD EPYC).", "anneals by molecular dynamics, and relaxations with a learned potential, and not DFT (149 atoms): 92 s on one shared H100.", "relaxations with a learned potential, and not DFT (149 atoms): 2 s on one shared H100.", "rev-vdW-DF2 relaxation of a slab in our DFT code, 5 runs (149 atoms): 142 to 1,263 s each on 16 vCPUs (AMD EPYC, Intel Xeon).", "rev-vdW-DF2 single point on a slab in our DFT code, with a search for lower electronic states, 4 runs (149 to 184 atoms): 40 to 726 s each on 16 vCPUs (AMD EPYC, Intel Xeon).", "a search for a fragment's poses with the learned potential PET-MAD (145 atoms): 3,083 s on 16 vCPUs (AMD EPYC).", "a search for a step's saddles with the learned potential PET-MAD, 2 runs (145 to 184 atoms): 2,543 to 3,353 s each on 16 vCPUs (AMD EPYC, Intel Xeon).", "a search for a fragment's poses among spectators with the learned potential PET-MAD (184 atoms): 4,749 s on 16 vCPUs (AMD EPYC).", "rev-vdW-DF2 search for a saddle and its ends in our DFT code, with the learned potential PET-MAD choosing the steps (184 atoms): 1,614 s on 16 vCPUs (AMD EPYC).", "r²SCAN+rVV10 single point on a slab in our DFT code, with a search for lower electronic states, 2 runs (149 to 184 atoms): 241 to 265 s each on 16 vCPUs (AMD EPYC).", "optB88-vdW single point on a slab in our DFT code, with a search for lower electronic states, 2 runs (149 to 184 atoms): 193 to 354 s each on 16 vCPUs (Intel Xeon).", "RPBE single point on a slab in our DFT code, with a search for lower electronic states, 2 runs (149 to 184 atoms): 55 to 72 s each on 16 vCPUs (AMD EPYC).", "rev-vdW-DF2 force constants of an adsorbate by finite differences in our DFT code, 6 runs (184 atoms): 795 to 3,215 s each on 16 vCPUs (AMD EPYC, Intel Xeon)."]}